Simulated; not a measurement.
{"formula": "CsCdF3", "space_group": "Pm-3m", "property": "surface energy and band edges", "of": {"face": "(1 1 0)", "termination": "half a plane of F, with CsCdF at 1.58 Å beneath it as cut"}, "method": {"name": "r²SCAN on a slab, with HSE06 for the band edges that are marked so", "program": "dft", "known_error": "In our tests on ten faces, ionisation energies were on average 0.4 eV off in HSE06 and 0.8 in r²SCAN, and up to 1.1 and 1.7 too low (MgO), and seven faces' affinities 0.3 and 0.4 eV off on average, and up to 0.9 and 1.2; the surface energy is untested."}, "notes": ["The band edges are the crystal's own, and leave out the face's states in the gap.", "The cut leaves half of one plane on each side, and a face that ends in a whole plane can have very different values.", "The cut breaks 21.2 Cs–F (3.16 Å) and 7.1 Cd–F (2.24 Å) bonds per nm², for the two new faces together.", "The slab is bare and stoichiometric. A learned potential (PET-OMat) chose its cut and starting positions, from which r²SCAN relaxed it, with its middle held. A reconstruction may have been missed.", "The remaining notes are on the crystal's structure and ground state.", "The gap of a halide in r²SCAN is typically 25 to 35% too narrow, by our tests."], "values": {"surface_energy_J_per_m2": 0.56, "ionisation_energy_eV": 7.8, "electron_affinity_eV": 3.65, "ionisation_energy_hse06_eV": 8.75, "electron_affinity_hse06_eV": 3.33, "gap_at_face_eV": 3.95, "filled_surface_states_above_valence_top_eV": 0.19, "tensile_surface_stress_averaged_over_directions_N_per_m": 0.1, "outer_atoms_move_out_from_slab_middle_A": {"F": -0.28}}, "structure": {"cell": {"a": 4.476}, "sites": [["Cs", "1a", 0, 0, 0], ["Cd", "1b", 0.5, 0.5, 0.5], ["F", "3c", 0, 0.5, 0.5]], "relaxed_in": "r²SCAN", "starting_structure": "a calculated one from the Materials Project", "slab": {"atoms": 35, "thickness_A": 22.2, "surface_cell": {"a": 4.48, "b": 6.33, "gamma": 90.0}}}, "ground_state": {"method": "r²SCAN", "program": "dft", "energy_above_hull_meV_per_atom": 0, "magnetic_order": "none"}, "run_times": {"this_property": ["The learned potential PET-OMat, first guess at the structure, which DFT may not use (5 atoms): 10 s on 4 vCPUs (Intel Xeon).", "The learned potential PET-OMat, screening and relaxations of candidate slabs, 3 runs (at most 128 atoms): from 39 s (1 face) to 3.0 min (7 faces) on 16 vCPUs, summing to 5.2 min.", "r²SCAN single point, 12 runs: from 8 s (5 atoms, 150 k-points) to 54 s (30 atoms, 10 k-points, cell with vacuum) on 4 vCPUs, summing to 4.0 min.", "r²SCAN single point, 6 runs (cell with vacuum): from 17 s (35 atoms, 20 k-points) to 45 s (90 atoms, 6 k-points) on 16 vCPUs (AMD EPYC), summing to 2.7 min.", "r²SCAN relaxation in a fixed cell (15 atoms, 16 k-points, cell with vacuum, 4 steps): 11 s on 4 vCPUs (Intel Xeon 6975P-C).", "r²SCAN relaxation in a fixed cell, 7 runs (cell with vacuum): from 12 s (25 atoms, 16 k-points, 4 steps) to 72 s (90 atoms, 4 k-points, 5 steps) on 16 vCPUs (AMD EPYC), summing to 3.7 min.", "r²SCAN single point with band energies, 4 runs (cell with vacuum): from 10 s (25 atoms, 25 k-points, bands at 23 k-points) to 1.7 min (90 atoms, 6 k-points, bands at 14 k-points) on 16 vCPUs (AMD EPYC), summing to 3.4 min.", "r²SCAN single point with band energies, 2 runs (5 atoms, bands at 1 k-point): 4 s (54 k-points) and 5 s (5×5×5 k-mesh) on 4 vCPUs (AMD EPYC).", "HSE06 single point with band energies (5 atoms, 54 k-points, bands at 1 k-point): 7 s on 16 vCPUs (AMD EPYC).", "HSE06 single point, 4 runs (cell with vacuum): from 13 s (15 atoms, 9 k-points) to 1.9 min (60 atoms, 4 k-points) on 16 vCPUs (AMD EPYC), summing to 3.5 min.", "Together these used 5.3 vCPU-hours.", "These runs were for 4 cuts of its faces together."]}}